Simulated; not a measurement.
{"formula": "Al4SbAs3", "space_group": "P-43m", "property": "refractive index and optical absorption", "method": {"name": "r²SCAN+rVV10 by independent particles, moved to HSE06's gap, without excitons, local fields, phonons or spin–orbit coupling", "program": "dft", "known_error": "In our tests on 54 crystals with direct gaps over 1.2 eV, it missed the refractive index measured below the gap by 3% on average, while Abbe numbers were about a quarter too high, and absorption near the edge was often only half the measured."}, "notes": ["The onsets share the error of HSE06's gap. In our tests on 150 semiconductors to which it gave 1 to 4 eV, HSE06 missed the measured gap by 0.3 eV on average, and was up to about 1 eV too narrow in ionic ones.", "The remaining notes are on the crystal's structure and ground state.", "Without spin–orbit coupling, a narrow gap in r²SCAN+rVV10 of a compound of Sb, Te, Hg or Tl can be too wide as well as too narrow.", "With spin–orbit coupling a gap in r²SCAN+rVV10 is usually too narrow, so it needn't be nearer the real one than the gap without."], "caution": "Some of these results are doubtful; see the notes after them.", "values": {"refractive_index_at_long_wavelengths": 2.94, "electronic_permittivity": 8.64, "refractive_index_at_589_nm": 3.23, "abbe_number": null, "onset_of_direct_absorption_at_1_per_μm_eV": 2.56, "onset_above_band_gap_eV": 1.2, "onset_of_direct_absorption_at_10_per_μm_eV": 3.17, "direct_absorption_at_589_nm_per_μm": 0.69, "efficiency_of_an_ideal_solar_cell_0.5_μm_thick_by_direct_absorption_percent": 17.4}, "structure": {"cell": {"a": 5.79}, "sites": [["Al", "4e", 0.2591, 0.2591, 0.2591], ["Sb", "1a", 0, 0, 0], ["As", "3c", 0, 0.5, 0.5]], "relaxed_in": "r²SCAN+rVV10", "starting_structure": "an ordered model of a disordered alloy, made by putting other elements into a structure from the Materials Project or the Crystallography Open Database and relaxing it with the learned potential PET-OMat"}, "ground_state": {"method": "r²SCAN+rVV10", "program": "dft", "energy_above_hull_meV_per_atom": 30, "magnetic_order": "none"}, "notes_on_the_results": {"notes": ["Every transition is moved up by 0.30 eV, which makes the least direct gap 1.36 eV, as in HSE06. That is also its band gap.", "The transition across r²SCAN+rVV10's least direct gap, at Γ, is allowed: its Kane energy 2|p|²/m is 1.51 eV, as a mean over polarisations. That is summed over the 3 transitions within about 0.03 eV of the lowest.", "Direct absorption that is under 1 per μm, but can still matter in a thick piece, begins at the least direct gap of 1.36 eV.", "Up to 8 eV, the mean ε₂, smoothed, has a peak of 30 at 4.7 eV.", "Light of 589 nm lies above the direct gap, so the index there is the real part of a complex one, which we haven't tested and which can change fast with the wavelength. The index rises by 0.2651 from 656 to 486 nm, for an Abbe number of 8.4, which doesn't count, since the crystal absorbs at or near those wavelengths.", "Sunlight (AM1.5G) offers 34.5 mA/cm² above the band gap of 1.36 eV, of which a film 500 nm thick on a mirror, with no reflection at its front, absorbs 18.1. With only the radiative loss of a perfect absorber with that gap, a film's efficiency would be 17.4%.", "Spin–orbit coupling, which is left out, narrows the least direct gap by 0.15 eV, and may move the onsets by as much. The absorption at 589 nm could then be much stronger."]}, "run_times": {"this_property": ["HSE06 single point with band energies (8 atoms, 5×5×5 k-mesh, bands at 1 k-point): 22 s on 16 vCPUs (AMD EPYC).", "r²SCAN+rVV10 single point with independent-particle optics, 2 runs (8 atoms, 5×5×5 k-mesh): 6 s (1 k-point for the optics, 13 empty bands) and 32 s (37 empty bands) on 4 vCPUs (AMD EPYC).", "Together these used 8.4 vCPU-minutes."]}}